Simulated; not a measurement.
{"formula": "SnGe4Te5", "space_group": "Immm", "property": "plasma frequency and Fermi velocity", "method": {"name": "r²SCAN+rVV10", "program": "The DFT code and BoltzTraP2 26.3.1", "known_error": "In our tests on 28 metals, its plasma frequencies missed the measured ones by 13% in the median and were mostly too high, most of all in the magnets Fe and FeSn, at 1.7 and 2.6 times the measured."}, "caution": "Some of these results are doubtful; see the notes after them.", "values": {"plasma_frequency_eV": null, "rms_fermi_velocity_1e5_m_per_s": null, "resistivity_times_mean_free_path_1e-16_ohm_m2": null}, "structure": {"cell": {"a": 4.251, "b": 6.021, "c": 21.315}, "sites": [["Sn", "2a", 0, 0, 0], ["Ge", "4i", 0, 0, 0.2018], ["Ge", "4i", 0, 0, 0.3983], ["Te", "2d", 0.5, 0, 0.5], ["Te", "4j", 0.5, 0, 0.1064], ["Te", "4j", 0.5, 0, 0.3014]], "relaxed_in": "r²SCAN+rVV10", "starting_structure": "a calculated one from the Alexandria database"}, "ground_state": {"method": "r²SCAN+rVV10", "program": "dft", "energy_above_hull_meV_per_atom": 51, "magnetic_order": "none"}, "notes_on_the_results": {"notes": ["BoltzTraP2 interpolated the bands from 16641 irreducible k-points. The sums over the Fermi surface are at 300 K, without spin–orbit coupling. The plasma frequency is Drude's, unscreened. All electrons are taken to have one mean free path λ, which isn't calculated. Correlations that make electrons heavier are left out. The figures below failed a check, so they are only a guide, and aren't given as values.", "The plasma frequency is 0.29 eV along c, 0.29 along b and 0.23 along a, with a root mean square of 0.27. The root-mean-square velocity is 6.13 × 10⁵ m/s. On their own k-mesh, these sums have 0.002 states per eV and atom at the Fermi level.", "The resistivity times λ is 4000 × 10⁻¹⁶ Ω m² along b, 4600 along c and 6700 along a, with a harmonic mean of 4800. A product of over 999 isn't given as a value, since it is only rough, and the k-mesh's noise can make it far too low.", "With under 0.02 states per eV and atom at the Fermi level the sums are unsure, since the k-meshes may miss or misjudge such small pockets of carriers. The valence and conduction bands overlap by next to nothing, if at all, so the number of carriers depends strongly on the temperature.", "The remaining notes are on the crystal's structure and ground state.", "The ground state's bands, in r²SCAN+rVV10, touch or overlap only slightly, and that functional can close a real gap."]}, "run_times": {"this_property": ["r²SCAN+rVV10 single point with band energies, 26 runs (10 atoms, 80 k-points): from 10 s (bands at 65 k-points) to 89 s (bands at 1,664 k-points) on 16 vCPUs (AMD EPYC), summing to 21 min.", "BoltzTraP2, band interpolation and Boltzmann transport, 5 runs (10 atoms): from 5 s (5 bands, 65 irreducible k-points) to 38 s (7 bands, 2,452 irreducible k-points) on 4 vCPUs (AMD EPYC), summing to 66 s.", "BoltzTraP2, band interpolation and Boltzmann transport, 2 runs (10 atoms, 7 bands): 2.1 min (6,064 irreducible k-points) and 16 min (16,641 irreducible k-points) on 32 vCPUs.", "Together these used 15 vCPU-hours."]}}